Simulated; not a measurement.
{"series": "the step X–H + H in a bond of the channel → bare X + H₂, in a cell of charge −1 (X is the site's own atom), at the dangling bonds in a stack of Al₂O₃ on Ge(001)", "what_changes": "the site", "about": "These values are gathered from the members' own records, and the series may have further members that aren't given here. A pair of members is compared in the methods that have both. The methods disagree on it if two put it in opposite orders, each by more than any stated margin, and it's otherwise too close to tell if one is within that margin. Signs are counted likewise. A percentage is null where the mean size is within the margin. Agreement between methods doesn't show that they're right.", "quantities": [{"quantity": "the barrier from the start, in eV", "methods_and_checks": ["Plane-wave PAW DFT, with waves that fade out about a cutoff of 510 eV and end at 561, the one k-point (¼, ¼, ¼) and 0.01 eV of Gaussian smearing. A learned potential proposed each route, and r²SCAN and HSE06 each relaxed its ends and its elastic band, unless a member's note says otherwise. The other hybrids are single points on HSE06's path, and the other functionals on r²SCAN's. Each member has its own lowest route, so the partner atoms can differ, as well as what the series changes. A route has a start and an end. Each is this route's own local minimum, with the reactants or the products side by side, and their lowest form can lie well under it. A site alone was relaxed once from the clean stack's structure, with no search for lower forms. Against 10 measured activation energies of H₂'s reaction with dangling bonds and of the H's loss, with zero-point terms, HSE06 was 0.35 eV off on average (16% of their size). That missed our marks, but beat predicting no change between like cases. The others' mean misses were: HISS 0.36 eV (17%), r²SCAN 0.39 eV (18%). At the Si and Ge of a channel, its barriers counted from H₂ in the gas were on average 0.33 eV too low (21%), and its energies to free an H atom 0.48 eV too high (18%). Some of the measured barriers count from H₂ dissolved in the oxide, which could move that first error by 0.1 eV (6%) either way. Those are all in Si, SiGe, SiC or SiO₂, and no other material's, passivant's or step's energy was checked. For Al₂O₃ on Ge(001), the HSE06 barrier for holes from Ge into amorphous Al₂O₃, as a mean over its interfaces, is 0.90 eV (28%) under one laboratory's measurement. "], "members": [{"member": "a dangling bond on Ge, backed by three Ge, at H116, 0.6 Å into the Ge from interface 2, the lower (001) face of Ge under Al₂O₃", "note": "In HSE06 and r²SCAN H244 starts on Ge1 alone, and not midway in a bond. In r²SCAN another route's end, with the products placed otherwise, lies 0.16 eV under this one's, so the barrier from there is that much higher. The two paths differ in whether Ge1–Ge10 changes, so some of the functionals' spread may come from that.", "HSE06": 0.65, "HISS": 0.84, "r²SCAN": 0.54}, {"member": "a dangling bond on Ge, backed by two Ge and one O, at H102, 0.9 Å into the Ge from interface 1, the upper (001) face of Ge under Al₂O₃", "note": "In r²SCAN another route's start, with the reactants placed otherwise, lies 0.13 eV under this one's, so the barrier from there is that much higher.", "HSE06": 0.57, "HISS": 0.72, "r²SCAN": 0.51}], "agreement": {"margin": 0.05, "all methods": {"on_each_member's_sign": {"agree": 2, "disagree": 0}, "on_each_pair's_order": {"agree": 0, "disagree": 0, "too_close_to_tell": 1}}, "HISS against HSE06": {"on_each_member's_sign": {"agree": 2, "disagree": 0}, "on_each_pair's_order": {"agree": 1, "disagree": 0}, "mean_difference": 0.17, "mean_absolute_difference_as_percent_of_the_mean_size": 27.9, "mean_absolute_difference_in_changes_between_members_as_percent_of_their_mean_size": 50.0}, "r²SCAN against HSE06": {"on_each_member's_sign": {"agree": 2, "disagree": 0}, "on_each_pair's_order": {"agree": 0, "disagree": 0, "too_close_to_tell": 1}, "mean_difference": -0.085, "mean_absolute_difference_as_percent_of_the_mean_size": 13.9, "mean_absolute_difference_in_changes_between_members_as_percent_of_their_mean_size": 62.5}}}, {"quantity": "the reverse barrier, in eV", "methods_and_checks": ["Plane-wave PAW DFT, with waves that fade out about a cutoff of 510 eV and end at 561, the one k-point (¼, ¼, ¼) and 0.01 eV of Gaussian smearing. A learned potential proposed each route, and r²SCAN and HSE06 each relaxed its ends and its elastic band, unless a member's note says otherwise. The other hybrids are single points on HSE06's path, and the other functionals on r²SCAN's. Each member has its own lowest route, so the partner atoms can differ, as well as what the series changes. A route has a start and an end. Each is this route's own local minimum, with the reactants or the products side by side, and their lowest form can lie well under it. A site alone was relaxed once from the clean stack's structure, with no search for lower forms. Against 10 measured activation energies of H₂'s reaction with dangling bonds and of the H's loss, with zero-point terms, HSE06 was 0.35 eV off on average (16% of their size). That missed our marks, but beat predicting no change between like cases. The others' mean misses were: HISS 0.36 eV (17%), r²SCAN 0.39 eV (18%). At the Si and Ge of a channel, its barriers counted from H₂ in the gas were on average 0.33 eV too low (21%), and its energies to free an H atom 0.48 eV too high (18%). Some of the measured barriers count from H₂ dissolved in the oxide, which could move that first error by 0.1 eV (6%) either way. Those are all in Si, SiGe, SiC or SiO₂, and no other material's, passivant's or step's energy was checked. For Al₂O₃ on Ge(001), the HSE06 barrier for holes from Ge into amorphous Al₂O₃, as a mean over its interfaces, is 0.90 eV (28%) under one laboratory's measurement. "], "members": [{"member": "a dangling bond on Ge, backed by three Ge, at H116, 0.6 Å into the Ge from interface 2, the lower (001) face of Ge under Al₂O₃", "note": "In HSE06 and r²SCAN H244 starts on Ge1 alone, and not midway in a bond. In r²SCAN another route's end, with the products placed otherwise, lies 0.16 eV under this one's, so the barrier from there is that much higher. The two paths differ in whether Ge1–Ge10 changes, so some of the functionals' spread may come from that.", "HSE06": 1.18, "HISS": 1.26, "r²SCAN": 1.1}, {"member": "a dangling bond on Ge, backed by two Ge and one O, at H102, 0.9 Å into the Ge from interface 1, the upper (001) face of Ge under Al₂O₃", "note": "In r²SCAN another route's start, with the reactants placed otherwise, lies 0.13 eV under this one's, so the barrier from there is that much higher.", "HSE06": 1.6, "HISS": 1.67, "r²SCAN": 1.65}], "agreement": {"margin": 0.05, "all methods": {"on_each_member's_sign": {"agree": 2, "disagree": 0}, "on_each_pair's_order": {"agree": 1, "disagree": 0}}, "HISS against HSE06": {"on_each_member's_sign": {"agree": 2, "disagree": 0}, "on_each_pair's_order": {"agree": 1, "disagree": 0}, "mean_difference": 0.075, "mean_absolute_difference_as_percent_of_the_mean_size": 5.4, "mean_absolute_difference_in_changes_between_members_as_percent_of_their_mean_size": 2.4}, "r²SCAN against HSE06": {"on_each_member's_sign": {"agree": 2, "disagree": 0}, "on_each_pair's_order": {"agree": 1, "disagree": 0}, "mean_difference": -0.015, "mean_absolute_difference_as_percent_of_the_mean_size": 4.7, "mean_absolute_difference_in_changes_between_members_as_percent_of_their_mean_size": 31.0}}}, {"quantity": "the reaction energy, in eV", "methods_and_checks": ["Plane-wave PAW DFT, with waves that fade out about a cutoff of 510 eV and end at 561, the one k-point (¼, ¼, ¼) and 0.01 eV of Gaussian smearing. A learned potential proposed each route, and r²SCAN and HSE06 each relaxed its ends and its elastic band, unless a member's note says otherwise. The other hybrids are single points on HSE06's path, and the other functionals on r²SCAN's. Each member has its own lowest route, so the partner atoms can differ, as well as what the series changes. A route has a start and an end. Each is this route's own local minimum, with the reactants or the products side by side, and their lowest form can lie well under it. A site alone was relaxed once from the clean stack's structure, with no search for lower forms. Against 10 measured activation energies of H₂'s reaction with dangling bonds and of the H's loss, with zero-point terms, HSE06 was 0.35 eV off on average (16% of their size). That missed our marks, but beat predicting no change between like cases. The others' mean misses were: HISS 0.36 eV (17%), r²SCAN 0.39 eV (18%). At the Si and Ge of a channel, its barriers counted from H₂ in the gas were on average 0.33 eV too low (21%), and its energies to free an H atom 0.48 eV too high (18%). Some of the measured barriers count from H₂ dissolved in the oxide, which could move that first error by 0.1 eV (6%) either way. Those are all in Si, SiGe, SiC or SiO₂, and no other material's, passivant's or step's energy was checked. For Al₂O₃ on Ge(001), the HSE06 barrier for holes from Ge into amorphous Al₂O₃, as a mean over its interfaces, is 0.90 eV (28%) under one laboratory's measurement. "], "members": [{"member": "a dangling bond on Ge, backed by three Ge, at H116, 0.6 Å into the Ge from interface 2, the lower (001) face of Ge under Al₂O₃", "note": "In HSE06 and r²SCAN H244 starts on Ge1 alone, and not midway in a bond. In r²SCAN another route's end, with the products placed otherwise, lies 0.16 eV under this one's, so the barrier from there is that much higher. The two paths differ in whether Ge1–Ge10 changes, so some of the functionals' spread may come from that.", "HSE06": -0.53, "HISS": -0.42, "r²SCAN": -0.56}, {"member": "a dangling bond on Ge, backed by two Ge and one O, at H102, 0.9 Å into the Ge from interface 1, the upper (001) face of Ge under Al₂O₃", "note": "In r²SCAN another route's start, with the reactants placed otherwise, lies 0.13 eV under this one's, so the barrier from there is that much higher.", "HSE06": -1.03, "HISS": -0.95, "r²SCAN": -1.14}], "agreement": {"margin": 0.05, "all methods": {"on_each_member's_sign": {"agree": 2, "disagree": 0}, "on_each_pair's_order": {"agree": 1, "disagree": 0}}, "HISS against HSE06": {"on_each_member's_sign": {"agree": 2, "disagree": 0}, "on_each_pair's_order": {"agree": 1, "disagree": 0}, "mean_difference": 0.095, "mean_absolute_difference_as_percent_of_the_mean_size": 12.2, "mean_absolute_difference_in_changes_between_members_as_percent_of_their_mean_size": 6.0}, "r²SCAN against HSE06": {"on_each_member's_sign": {"agree": 2, "disagree": 0}, "on_each_pair's_order": {"agree": 1, "disagree": 0}, "mean_difference": -0.07, "mean_absolute_difference_as_percent_of_the_mean_size": 9.0, "mean_absolute_difference_in_changes_between_members_as_percent_of_their_mean_size": 16.0}}}]}